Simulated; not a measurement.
{"formula": "ZrRhGa", "space_group": "P-62m", "property": "optical response and colour of a metal", "method": {"name": "r²SCAN", "program": "dft", "known_error": "In our tests on 21 metals, its reflectance near 633 nm missed the measured one by 4 percentage points in the median, but by 19 to 28 in copper, TiN and AuAl₂, and in an earlier test by 38 in VN."}, "notes": ["The spectrum is that of independent particles, without local fields or spin–orbit coupling. The free electrons' damping isn't calculated, but taken as 0.1 eV. The transitions between bands are smeared by 0.1 eV, and their lifetimes, which would smooth peaks and dips, are left out.", "A reflectance is a flat surface's at normal incidence, and the colour is that of its mirror reflection in daylight. They and ε are means over polarisations. The film is free-standing and has that mean ε, and the sunlight is AM1.5G. The sphere is far smaller than the wavelength, and a value for a range is a mean over photon energy.", "The lowest plasmon is taken as the first energy at which ε₁ rises through zero with an ε₂ under 2, or under 5 if that zero is sharp. The strongest peak of energy loss can lie far higher. Over 8 eV ε₁ often grazes zero, so the plasmon can be many eV wide, and another zero could have counted. Its energy hasn't been tested against measurement."], "values": {"unscreened_plasma_energy_of_free_electrons_eV": 3.16, "least_unscreened_plasma_energy_over_polarisations_eV": 2.38, "polarisation_of_plasmon_and_onset": "along c", "lowest_plasmon_eV": 16.98, "interband_onset_eV": null, "reflectance_percent": {"450 nm": 53, "550 nm": 54, "633 nm": 50, "650 nm": 49}, "permittivity_at_633_nm": {"ε1": 16, "ε2": 21}, "interband_ε2": {"0.5 eV": 69, "0.75 eV": 35, "1 eV": 26, "1.25 eV": 16, "1.5 eV": 12, "2 eV": 22, "3 eV": 18, "5 eV": 12}, "colour_CIELAB": {"L*": 78, "a*": -4, "b*": 0, "C*": 4}, "sunlight_absorbed_by_an_opaque_piece_percent": 47, "daylight_through_a_10_nm_film_percent": 16, "width_of_hyperbolic_range_eV": 0.0, "absorption_of_a_small_sphere_in_water_um2_per_um3": {"400 to 700 nm": 9.9, "700 to 1350 nm": 5.7}, "mean_interband_ε2_from_800_to_2500_nm": 28}, "structure": {"cell": {"a": 7.227, "c": 3.36}, "sites": [["Zr", "3f", 0.3957, 0, 0], ["Rh", "1a", 0, 0, 0], ["Rh", "2d", "1/3", "2/3", 0.5], ["Ga", "3g", 0.7298, 0, 0.5]], "relaxed_in": "r²SCAN", "starting_structure": "a calculated one from the Materials Project"}, "ground_state": {"method": "r²SCAN", "program": "dft", "energy_above_hull_meV_per_atom": 0, "magnetic_order": "none"}, "notes_on_the_results": {"notes": ["The free electrons' plasma energy is 3.16 eV (2.4 across c and 4.3 along c). The plasmon is given for light polarised along c, where the crystal conducts best. That polarisation's ε₁ first rises through zero at 1.41 eV, but with an ε₂ of 10 that is too damped to count as a plasmon. The lowest zero that is sharp, or has little loss, is the plasmon at 16.98 eV.", "Up to 8 eV, the mean ε₂ of the transitions between bands has a local peak of 28 at 2.4 eV. For light polarised along c, the ε₂ of the transitions between bands is already over 1 at 0.3 eV, the lowest energy that is looked at, so no onset is given. A clear window, in which it stays under 1 just above the plasmon, is looked for only where the plasmon lies under 5 eV.", "At 633 nm, depending on the polarisation, it reflects 51% across c and 48% along c, a contrast of 3 points.", "Between 0.5 and 5 eV, a small sphere of it in water absorbs with its most prominent peak at 1.36 eV, where its cross-section for each volume is 8.7 μm² per μm³ and ε is −2.5 + 11i for the polarisation that absorbs most. By 5 eV that cross-section has risen further, to 42. The sphere's plasmon needs ε₁ near −3.5 and a small ε₂.", "From 3.69 eV to 4.40 eV, ε₁ is negative for one polarisation and positive for another, and that is the widest of several such stretches. But to count as hyperbolic it has to be larger in size than ε₂ in both, and no such range is 0.05 eV wide. Within that stretch it comes nearest at 3.92 eV, where ε is 2.4 + 14i across c and −3.8 + 20i along c."]}, "run_times": {"this_property": ["r²SCAN single point with independent-particle optics (9 atoms, 468 k-points, 76 empty bands): 41 min on 4 vCPUs (AMD EPYC)."]}}